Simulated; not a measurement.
{"material": "amorphous In₀.₈Hf₀.₂O₁.₆ on 4H-SiC", "family": "amorphous insulators on GaN and silicon carbide", "design": {"channel": "4H-SiC", "host": "In", "guest": "Hf", "share": 0.2, "nitrogen": 0}, "what": "one periodic stack of amorphous In₀.₈Hf₀.₂O₁.₆ and 4H-SiC(0001), with two interfaces", "formula": "Hf8In32C120H24O76Si120", "method": "Quenched from the melt with the learned potential PET-MAD, and partly relaxed in r²SCAN with the channel's inner planes held. The barriers use this stack's line-up, HSE06 edges for the channel, and dielectric-dependent PBE0 edges for the vibrating glass. The channel is two mirrored halves, whose backs are capped with hydrogen and face each other across a gap.", "check_against_measurements": {"summary": "Barriers for holes were compared with 18 photoemission values from three groups, mostly of simple oxides on GaN. A change of insulator within one group's values was 0.63 eV off, against 1.03 eV for predicting no change, but among the metal oxides alone it was hardly better than predicting no change. Barriers for electrons failed the same check (1.6 eV off, no better than no change), and oxynitrides, the interface's own dipole and the other properties are unchecked.", "properties": {"barrier for holes": {"bar": "missed, with an error in a change of 0.63 eV, where 0.5 was allowed and predicting no change gives 1.03", "least_change_taken_as_resolved": "0.65 eV"}}, "failed": {"barrier for electrons": "an error in a change of 1.63 eV, against a bar of 0.50 and 1.60 for predicting no change"}}, "known_limit": "Against 12 measured cases on GaN and SiC, ten of this method's conduction edges were within about 0.8 eV, as often high as low. MgO's was about 3 eV too low, and that of an oxide of Al and Ti 1.5 eV too high. So a change in the barrier for electrons between insulators was no better than predicting none.", "caveats": ["By our own rule, a cell is partly crystallised if its cations' strongest Bragg peak is over half a perfect crystal's. Glassy ones have 0.15 to 0.4 of it, and some lie between.", "The hybrid's gaps of these glasses can miss those of real films by about 2 eV either way. Silica's is 9.9 eV against a measured 8.9 (Afanas'ev and Stesmans, 2000), and MgO's barriers on GaN are 2.3 eV for holes and 0.1 for electrons, against a measured 1.2 and 2.8 (Supardan and colleagues, 2019)."], "quench_ps": 13.8, "partly_crystallised": false, "strongest_bragg_peak_of_the_cations": 0.328, "barriers_ev": {"electrons": -2.123, "holes": 2.174}, "r2scan_gap_at_one_k_point_ev": 1.319, "largest_force_left_ev_angstrom": 0.095, "structure_from_learned_potential": {"lattice_angstrom": [[9.228, 5.328, 0.0], [-9.228, 5.328, 0.0], [0.0, 0.0, 44.34]], "sites_fractional": [["Si", 0.9972, 0.4985, 0.6215], ["Si", 0.1686, 0.8348, 0.6183], ["Si", 0.0026, 0.0046, 0.6188], ["Si", 0.1726, 0.3432, 0.6186], ["Si", 0.3345, 0.6702, 0.617], ["Si", 0.3352, 0.171, 0.6204], ["Si", 0.5031, 0.5035, 0.6175], ["Si", 0.6684, 0.8325, 0.6183], ["Si", 0.5023, 0.0006, 0.6189], ["Si", 0.665, 0.3353, 0.6168], ["Si", 0.8375, 0.671, 0.617], ["Si", 0.8346, 0.1688, 0.6196], ["C", 0.1644, 0.6661, 0.6047], ["C", 0.3353, 0.003, 0.6051], ["C", 0.1691, 0.1718, 0.6052], ["C", 0.3374, 0.5053, 0.6033], ["C", 0.5021, 0.8355, 0.6037], ["C", 0.4979, 0.3348, 0.6035], ["C", 0.6694, 0.6679, 0.6033], ["C", 0.835, 0.0024, 0.6047], ["C", 0.6679, 0.1678, 0.6043], ["C", 0.835, 0.502, 0.6041], ["C", 0.0041, 0.8387, 0.6041], ["C", 0.0011, 0.3355, 0.6052], ["Si", 0.1655, 0.666, 0.5618], ["Si", 0.3338, 0.0008, 0.562], ["Si", 0.1671, 0.1676, 0.562], ["Si", 0.334, 0.5007, 0.5611], ["Si", 0.5004, 0.8339, 0.5614], ["Si", 0.499, 0.3332, 0.5613], ["Si", 0.6669, 0.6666, 0.5611], ["Si", 0.8337, 0.0007, 0.5618], ["Si", 0.6669, 0.1665, 0.5617], ["Si", 0.8341, 0.5002, 0.5616], ["Si", 0.0009, 0.8345, 0.5614], ["Si", 0.9998, 0.3337, 0.5622], ["C", 0.1667, 0.5, 0.5472], ["C", 0.3333, 0.8333, 0.5472], ["C", 0.1667, 1.0, 0.5472], ["C", 0.3333, 0.3333, 0.5472], ["C", 0.5, 0.6667, 0.5472], ["C", 0.5, 0.1667, 0.5472], ["C", 0.6667, 0.5, 0.5472], ["C", 0.8333, 0.8333, 0.5472], ["C", 0.6667, 1.0, 0.5472], ["C", 0.8333, 0.3333, 0.5472], ["C", 0.0, 0.6667, 0.5472], ["C", 0.0, 0.1667, 0.5472], ["Si", 0.1667, 0.5, 0.5045], ["Si", 0.3333, 0.8333, 0.5045], ["Si", 0.1667, 1.0, 0.5045], ["Si", 0.3333, 0.3333, 0.5045], ["Si", 0.5, 0.6667, 0.5045], ["Si", 0.5, 0.1667, 0.5045], ["Si", 0.6667, 0.5, 0.5045], ["Si", 0.8333, 0.8333, 0.5045], ["Si", 0.6667, 1.0, 0.5045], ["Si", 0.8333, 0.3333, 0.5045], ["Si", 0.0, 0.6667, 0.5045], ["Si", 0.0, 0.1667, 0.5045], ["C", 0.1667, 0.6667, 0.4903], ["C", 0.3333, 0.0, 0.4903], ["C", 0.1667, 0.1667, 0.4903], ["C", 0.3333, 0.5, 0.4903], ["C", 0.5, 0.8333, 0.4903], ["C", 0.5, 0.3333, 0.4903], ["C", 0.6667, 0.6667, 0.4903], ["C", 0.8333, 0.0, 0.4903], ["C", 0.6667, 0.1667, 0.4903], ["C", 0.8333, 0.5, 0.4903], ["C", 0.0, 0.8333, 0.4903], ["C", 0.0, 0.3333, 0.4903], ["Si", 0.1667, 0.6667, 0.4477], ["Si", 0.3333, 0.0, 0.4477], ["Si", 0.1667, 0.1667, 0.4477], ["Si", 0.3333, 0.5, 0.4477], ["Si", 0.5, 0.8333, 0.4477], ["Si", 0.5, 0.3333, 0.4477], ["Si", 0.6667, 0.6667, 0.4477], ["Si", 0.8333, 0.0, 0.4477], ["Si", 0.6667, 0.1667, 0.4477], ["Si", 0.8333, 0.5, 0.4477], ["Si", 0.0, 0.8333, 0.4477], ["Si", 0.0, 0.3333, 0.4477], ["C", 1.0, 0.5, 0.4336], ["C", 0.1667, 0.8333, 0.4336], ["C", 0.0, 0.0, 0.4336], ["C", 0.1667, 0.3333, 0.4336], ["C", 0.3333, 0.6667, 0.4336], ["C", 0.3333, 0.1667, 0.4336], ["C", 0.5, 0.5, 0.4336], ["C", 0.6667, 0.8333, 0.4336], ["C", 0.5, 1.0, 0.4336], ["C", 0.6667, 0.3333, 0.4336], ["C", 0.8333, 0.6667, 0.4336], ["C", 0.8333, 0.1667, 0.4336], ["Si", 1.0, 0.5, 0.3909], ["Si", 0.1667, 0.8333, 0.3909], ["Si", 0.0, 0.0, 0.3909], ["Si", 0.1667, 0.3333, 0.3909], ["Si", 0.3333, 0.6667, 0.3909], ["Si", 0.3333, 0.1667, 0.3909], ["Si", 0.5, 0.5, 0.3909], ["Si", 0.6667, 0.8333, 0.3909], ["Si", 0.5, 1.0, 0.3909], ["Si", 0.6667, 0.3333, 0.3909], ["Si", 0.8333, 0.6667, 0.3909], ["Si", 0.8333, 0.1667, 0.3909], ["C", 0.1667, 0.6667, 0.3767], ["C", 0.3333, 0.0, 0.3767], ["C", 0.1667, 0.1667, 0.3767], ["C", 0.3333, 0.5, 0.3767], ["C", 0.5, 0.8333, 0.3767], ["C", 0.5, 0.3333, 0.3767], ["C", 0.6667, 0.6667, 0.3767], ["C", 0.8333, 0.0, 0.3767], ["C", 0.6667, 0.1667, 0.3767], ["C", 0.8333, 0.5, 0.3767], ["C", 0.0, 0.8333, 0.3767], ["C", 0.0, 0.3333, 0.3767], ["H", 0.1667, 0.6667, 0.3526], ["H", 0.3333, 0.0, 0.3526], ["H", 0.1667, 0.1667, 0.3526], ["H", 0.3333, 0.5, 0.3526], ["H", 0.5, 0.8333, 0.3526], ["H", 0.5, 0.3333, 0.3526], ["H", 0.6667, 0.6667, 0.3526], ["H", 0.8333, 0.0, 0.3526], ["H", 0.6667, 0.1667, 0.3526], ["H", 0.8333, 0.5, 0.3526], ["H", 0.0, 0.8333, 0.3526], ["H", 0.0, 0.3333, 0.3526], ["Si", 0.9958, 0.5021, 0.0009], ["Si", 0.1669, 0.8358, 0.9995], ["Si", 0.0013, 0.9996, 0.9987], ["Si", 0.1628, 0.338, 1.0], ["Si", 0.3327, 0.6696, 0.999], ["Si", 0.3334, 0.1705, 0.9991], ["Si", 0.4941, 0.4998, 0.0007], ["Si", 0.6713, 0.8381, 0.9995], ["Si", 0.5023, 0.0015, 0.9995], ["Si", 0.667, 0.3394, 0.9986], ["Si", 0.8341, 0.6699, 0.9998], ["Si", 0.8356, 0.1697, 0.9996], ["C", 0.1668, 0.6692, 0.0138], ["C", 0.3349, 0.0031, 0.0132], ["C", 0.166, 0.1695, 0.013], ["C", 0.3303, 0.5028, 0.0144], ["C", 0.5013, 0.8347, 0.0135], ["C", 0.4995, 0.3349, 0.014], ["C", 0.6655, 0.6678, 0.0135], ["C", 0.8369, 0.0036, 0.0138], ["C", 0.6679, 0.1708, 0.0128], ["C", 0.8305, 0.5029, 0.0146], ["C", 0.0005, 0.835, 0.0141], ["C", 0.9979, 0.3356, 0.0148], ["Si", 0.1669, 0.6672, 0.0565], ["Si", 0.3337, 0.0006, 0.0563], ["Si", 0.1664, 0.1671, 0.0562], ["Si", 0.3326, 0.5006, 0.0567], ["Si", 0.5001, 0.8333, 0.0564], ["Si", 0.5001, 0.3334, 0.0565], ["Si", 0.6665, 0.6668, 0.0564], ["Si", 0.8343, 0.0008, 0.0565], ["Si", 0.667, 0.1677, 0.0562], ["Si", 0.8324, 0.5004, 0.0568], ["Si", 0.0, 0.8335, 0.0566], ["Si", 0.9996, 0.3335, 0.0569], ["C", 0.1667, 0.5, 0.0709], ["C", 0.3333, 0.8333, 0.0709], ["C", 0.1667, 1.0, 0.0709], ["C", 0.3333, 0.3333, 0.0709], ["C", 0.5, 0.6667, 0.0709], ["C", 0.5, 0.1667, 0.0709], ["C", 0.6667, 0.5, 0.0709], ["C", 0.8333, 0.8333, 0.0709], ["C", 0.6667, 1.0, 0.0709], ["C", 0.8333, 0.3333, 0.0709], ["C", 0.0, 0.6667, 0.0709], ["C", 0.0, 0.1667, 0.0709], ["Si", 0.1667, 0.5, 0.1136], ["Si", 0.3333, 0.8333, 0.1136], ["Si", 0.1667, 1.0, 0.1136], ["Si", 0.3333, 0.3333, 0.1136], ["Si", 0.5, 0.6667, 0.1136], ["Si", 0.5, 0.1667, 0.1136], ["Si", 0.6667, 0.5, 0.1136], ["Si", 0.8333, 0.8333, 0.1136], ["Si", 0.6667, 1.0, 0.1136], ["Si", 0.8333, 0.3333, 0.1136], ["Si", 0.0, 0.6667, 0.1136], ["Si", 0.0, 0.1667, 0.1136], ["C", 0.1667, 0.6667, 0.1278], ["C", 0.3333, 0.0, 0.1278], ["C", 0.1667, 0.1667, 0.1278], ["C", 0.3333, 0.5, 0.1278], ["C", 0.5, 0.8333, 0.1278], ["C", 0.5, 0.3333, 0.1278], ["C", 0.6667, 0.6667, 0.1278], ["C", 0.8333, 0.0, 0.1278], ["C", 0.6667, 0.1667, 0.1278], ["C", 0.8333, 0.5, 0.1278], ["C", 0.0, 0.8333, 0.1278], ["C", 0.0, 0.3333, 0.1278], ["Si", 0.1667, 0.6667, 0.1704], ["Si", 0.3333, 0.0, 0.1704], ["Si", 0.1667, 0.1667, 0.1704], ["Si", 0.3333, 0.5, 0.1704], ["Si", 0.5, 0.8333, 0.1704], ["Si", 0.5, 0.3333, 0.1704], ["Si", 0.6667, 0.6667, 0.1704], ["Si", 0.8333, 0.0, 0.1704], ["Si", 0.6667, 0.1667, 0.1704], ["Si", 0.8333, 0.5, 0.1704], ["Si", 0.0, 0.8333, 0.1704], ["Si", 0.0, 0.3333, 0.1704], ["C", 1.0, 0.5, 0.1844], ["C", 0.1667, 0.8333, 0.1844], ["C", 0.0, 0.0, 0.1844], ["C", 0.1667, 0.3333, 0.1844], ["C", 0.3333, 0.6667, 0.1844], ["C", 0.3333, 0.1667, 0.1844], ["C", 0.5, 0.5, 0.1844], ["C", 0.6667, 0.8333, 0.1844], ["C", 0.5, 1.0, 0.1844], ["C", 0.6667, 0.3333, 0.1844], ["C", 0.8333, 0.6667, 0.1844], ["C", 0.8333, 0.1667, 0.1844], ["Si", 1.0, 0.5, 0.2271], ["Si", 0.1667, 0.8333, 0.2271], ["Si", 0.0, 0.0, 0.2271], ["Si", 0.1667, 0.3333, 0.2271], ["Si", 0.3333, 0.6667, 0.2271], ["Si", 0.3333, 0.1667, 0.2271], ["Si", 0.5, 0.5, 0.2271], ["Si", 0.6667, 0.8333, 0.2271], ["Si", 0.5, 1.0, 0.2271], ["Si", 0.6667, 0.3333, 0.2271], ["Si", 0.8333, 0.6667, 0.2271], ["Si", 0.8333, 0.1667, 0.2271], ["C", 0.1667, 0.6667, 0.2414], ["C", 0.3333, 0.0, 0.2414], ["C", 0.1667, 0.1667, 0.2414], ["C", 0.3333, 0.5, 0.2414], ["C", 0.5, 0.8333, 0.2414], ["C", 0.5, 0.3333, 0.2414], ["C", 0.6667, 0.6667, 0.2414], ["C", 0.8333, 0.0, 0.2414], ["C", 0.6667, 0.1667, 0.2414], ["C", 0.8333, 0.5, 0.2414], ["C", 0.0, 0.8333, 0.2414], ["C", 0.0, 0.3333, 0.2414], ["H", 0.1667, 0.6667, 0.2655], ["H", 0.3333, 0.0, 0.2655], ["H", 0.1667, 0.1667, 0.2655], ["H", 0.3333, 0.5, 0.2655], ["H", 0.5, 0.8333, 0.2655], ["H", 0.5, 0.3333, 0.2655], ["H", 0.6667, 0.6667, 0.2655], ["H", 0.8333, 0.0, 0.2655], ["H", 0.6667, 0.1667, 0.2655], ["H", 0.8333, 0.5, 0.2655], ["H", 0.0, 0.8333, 0.2655], ["H", 0.0, 0.3333, 0.2655], ["O", 0.6461, 0.1978, 0.7851], ["In", 0.3707, 0.0279, 0.9343], ["In", 0.2329, 0.7909, 0.8731], ["O", 0.5029, 0.9938, 0.6561], ["In", 0.2835, 0.3139, 0.934], ["O", 0.8388, 0.677, 0.9624], ["O", 0.4752, 0.4881, 0.9641], ["In", 0.8008, 0.2686, 0.8203], ["O", 0.6689, 0.8216, 0.6545], ["O", 0.7098, 0.384, 0.7051], ["O", 0.3772, 0.9915, 0.705], ["O", 0.3027, 0.372, 0.7085], ["Hf", 0.4412, 0.0007, 0.8084], ["O", 0.1659, 0.8432, 0.9627], ["In", 0.1323, 0.5361, 0.9344], ["O", 0.1296, 0.0347, 0.7152], ["O", 0.1001, 0.5644, 0.8566], ["In", 0.0731, 0.3497, 0.8736], ["O", 0.471, 0.4129, 0.7936], ["O", 0.3328, 0.6722, 0.6541], ["O", 0.6876, 0.8526, 0.963], ["O", 0.8414, 0.1709, 0.9623], ["In", 0.402, 0.7242, 0.7487], ["In", 0.9005, 0.5339, 0.8727], ["O", 0.2579, 0.493, 0.9042], ["O", 0.914, 0.9007, 0.9008], ["In", 0.5206, 0.184, 0.6858], ["In", 0.7295, 0.7412, 0.7431], ["O", 0.6546, 0.3395, 0.653], ["O", 0.6881, 0.138, 0.7137], ["O", 0.1043, 0.704, 0.7861], ["In", 0.737, 0.744, 0.8756], ["O", 0.4386, 0.9275, 0.7639], ["O", 0.532, 0.7494, 0.8622], ["O", 0.3262, 0.8023, 0.8273], ["O", 0.2949, 0.0531, 0.7919], ["In", 0.0152, 0.8469, 0.6846], ["O", 0.5508, 0.1905, 0.9085], ["O", 0.4063, 0.874, 0.9028], ["O", 0.6053, 0.7992, 0.7691], ["O", 0.9896, 0.4922, 0.6581], ["Hf", 0.2969, 0.7955, 0.688], ["O", 0.8124, 0.6201, 0.9028], ["O", 0.8586, 0.6957, 0.7134], ["O", 0.8492, 0.6843, 0.6538], ["O", 0.5776, 0.6681, 0.9117], ["O", 0.4891, 0.7994, 0.7034], ["In", 0.6439, 0.5291, 0.9355], ["Hf", 0.1783, 0.5885, 0.8127], ["O", 0.0097, 0.25, 0.7155], ["In", 0.6836, 0.3427, 0.7507], ["O", 0.0862, 0.6849, 0.91], ["In", 0.2615, 0.2534, 0.8122], ["In", 0.6858, 0.9753, 0.6841], ["O", 0.1959, 0.3696, 0.6552], ["O", 0.9991, 0.4053, 0.7999], ["O", 0.4583, 0.3861, 0.9048], ["In", 0.4026, 0.3887, 0.749], ["In", 0.7458, 0.2454, 0.9305], ["O", 0.831, 0.1656, 0.6569], ["In", 0.6763, 0.5635, 0.8119], ["Hf", 0.979, 0.6623, 0.7493], ["O", 0.5074, 0.9963, 0.9623], ["In", 0.8446, 0.0107, 0.8194], ["O", 0.8733, 0.1126, 0.7772], ["In", 0.0155, 0.8274, 0.813], ["Hf", 0.5178, 0.2793, 0.8713], ["O", 0.7057, 0.0269, 0.9098], ["In", 0.1552, 0.1976, 0.6835], ["In", 0.6889, 0.5398, 0.6824], ["O", 0.4615, 0.0804, 0.8513], ["O", 0.3309, 0.674, 0.9615], ["In", 0.5825, 0.9746, 0.8699], ["O", 0.1686, 0.8288, 0.6559], ["O", 0.5525, 0.5787, 0.7173], ["O", 0.9012, 0.1887, 0.8497], ["O", 0.7986, 0.945, 0.7218], ["O", 0.0118, 0.009, 0.6564], ["O", 0.5083, 0.5138, 0.6549], ["In", 0.888, 0.3355, 0.6923], ["O", 0.9797, 0.4992, 0.9649], ["O", 0.1374, 0.7786, 0.7195], ["In", 0.2945, 0.0176, 0.7447], ["O", 0.318, 0.2318, 0.8563], ["O", 0.9324, 0.4554, 0.7399], ["O", 0.7192, 0.3405, 0.8551], ["O", 0.1007, 0.8578, 0.8556], ["O", 0.0018, 0.9855, 0.9615], ["O", 0.0914, 0.1957, 0.904], ["In", 0.5212, 0.8126, 0.9341], ["In", 0.6751, 0.0228, 0.754], ["O", 0.9569, 0.8513, 0.7674], ["O", 0.2599, 0.453, 0.8396], ["O", 0.2465, 0.6019, 0.7122], ["O", 0.9325, 0.3833, 0.9049], ["O", 0.7908, 0.7977, 0.8293], ["O", 0.6694, 0.3519, 0.9612], ["O", 0.4618, 0.2373, 0.7358], ["O", 0.061, 0.0577, 0.8256], ["O", 0.333, 0.174, 0.9618], ["O", 0.3361, 0.1768, 0.6577], ["Hf", 0.3854, 0.5591, 0.6866], ["O", 0.182, 0.2521, 0.7678], ["In", 0.1194, 0.0511, 0.873], ["In", 0.8944, 0.0488, 0.9307], ["In", 0.0717, 0.3765, 0.7556], ["O", 0.1898, 0.9804, 0.9107], ["O", 0.2698, 0.5501, 0.7754], ["O", 0.5808, 0.5062, 0.8556], ["In", 0.9972, 0.0618, 0.7469], ["Hf", 0.0065, 0.8029, 0.9301], ["O", 0.6455, 0.0176, 0.8243], ["Hf", 0.4223, 0.5407, 0.8736], ["O", 0.7525, 0.5601, 0.7665], ["O", 0.1542, 0.3483, 0.9631], ["O", 0.8755, 0.6032, 0.8284]]}, "structure_after_r2scan": {"lattice_angstrom": [[9.228, 5.328, 0.0], [-9.228, 5.328, 0.0], [0.0, 0.0, 44.34]], "sites_fractional": [["Si", 0.9963, 0.4958, 0.6213], ["Si", 0.1678, 0.8316, 0.6182], ["Si", 0.001, 0.0009, 0.6186], ["Si", 0.1718, 0.3401, 0.6186], ["Si", 0.3337, 0.6671, 0.6167], ["Si", 0.3344, 0.1677, 0.62], ["Si", 0.5026, 0.501, 0.617], ["Si", 0.6677, 0.8296, 0.618], ["Si", 0.5023, 0.9981, 0.6185], ["Si", 0.6642, 0.3327, 0.6165], ["Si", 0.836, 0.6677, 0.6167], ["Si", 0.8336, 0.166, 0.6194], ["C", 0.1639, 0.6637, 0.6047], ["C", 0.3347, 0.0003, 0.6052], ["C", 0.168, 0.1689, 0.6053], ["C", 0.3365, 0.5025, 0.6033], ["C", 0.5014, 0.8328, 0.6037], ["C", 0.4974, 0.3322, 0.6034], ["C", 0.6687, 0.6656, 0.6031], ["C", 0.8342, 1.0, 0.6047], ["C", 0.6676, 0.166, 0.6042], ["C", 0.8342, 0.4994, 0.6041], ["C", 0.0032, 0.8356, 0.6042], ["C", 0.0007, 0.3331, 0.6054], ["Si", 0.1654, 0.6656, 0.5617], ["Si", 0.3336, 0.0003, 0.5619], ["Si", 0.167, 0.1672, 0.562], ["Si", 0.3339, 0.5003, 0.561], ["Si", 0.5003, 0.8334, 0.5613], ["Si", 0.4988, 0.3328, 0.5612], ["Si", 0.6668, 0.6663, 0.561], ["Si", 0.8336, 0.0003, 0.5617], ["Si", 0.6669, 0.1662, 0.5615], ["Si", 0.8339, 0.4998, 0.5615], ["Si", 0.0007, 0.834, 0.5614], ["Si", 0.9998, 0.3333, 0.5621], ["C", 0.1667, 0.5, 0.5472], ["C", 0.3333, 0.8333, 0.5472], ["C", 0.1667, 1.0, 0.5472], ["C", 0.3333, 0.3333, 0.5472], ["C", 0.5, 0.6667, 0.5472], ["C", 0.5, 0.1667, 0.5472], ["C", 0.6667, 0.5, 0.5472], ["C", 0.8333, 0.8333, 0.5472], ["C", 0.6667, 1.0, 0.5472], ["C", 0.8333, 0.3333, 0.5472], ["C", 0.0, 0.6667, 0.5472], ["C", 0.0, 0.1667, 0.5472], ["Si", 0.1667, 0.5, 0.5045], ["Si", 0.3333, 0.8333, 0.5045], ["Si", 0.1667, 1.0, 0.5045], ["Si", 0.3333, 0.3333, 0.5045], ["Si", 0.5, 0.6667, 0.5045], ["Si", 0.5, 0.1667, 0.5045], ["Si", 0.6667, 0.5, 0.5045], ["Si", 0.8333, 0.8333, 0.5045], ["Si", 0.6667, 1.0, 0.5045], ["Si", 0.8333, 0.3333, 0.5045], ["Si", 0.0, 0.6667, 0.5045], ["Si", 0.0, 0.1667, 0.5045], ["C", 0.1667, 0.6667, 0.4903], ["C", 0.3333, 0.0, 0.4903], ["C", 0.1667, 0.1667, 0.4903], ["C", 0.3333, 0.5, 0.4903], ["C", 0.5, 0.8333, 0.4903], ["C", 0.5, 0.3333, 0.4903], ["C", 0.6667, 0.6667, 0.4903], ["C", 0.8333, 0.0, 0.4903], ["C", 0.6667, 0.1667, 0.4903], ["C", 0.8333, 0.5, 0.4903], ["C", 0.0, 0.8333, 0.4903], ["C", 0.0, 0.3333, 0.4903], ["Si", 0.1667, 0.6667, 0.4477], ["Si", 0.3333, 0.0, 0.4477], ["Si", 0.1667, 0.1667, 0.4477], ["Si", 0.3333, 0.5, 0.4477], ["Si", 0.5, 0.8333, 0.4477], ["Si", 0.5, 0.3333, 0.4477], ["Si", 0.6667, 0.6667, 0.4477], ["Si", 0.8333, 0.0, 0.4477], ["Si", 0.6667, 0.1667, 0.4477], ["Si", 0.8333, 0.5, 0.4477], ["Si", 0.0, 0.8333, 0.4477], ["Si", 0.0, 0.3333, 0.4477], ["C", 1.0, 0.5, 0.4336], ["C", 0.1667, 0.8333, 0.4336], ["C", 0.0, 0.0, 0.4336], ["C", 0.1667, 0.3333, 0.4336], ["C", 0.3333, 0.6667, 0.4336], ["C", 0.3333, 0.1667, 0.4336], ["C", 0.5, 0.5, 0.4336], ["C", 0.6667, 0.8333, 0.4336], ["C", 0.5, 1.0, 0.4336], ["C", 0.6667, 0.3333, 0.4336], ["C", 0.8333, 0.6667, 0.4336], ["C", 0.8333, 0.1667, 0.4336], ["Si", 1.0, 0.5, 0.3909], ["Si", 0.1667, 0.8333, 0.3909], ["Si", 0.0, 0.0, 0.3909], ["Si", 0.1667, 0.3333, 0.3909], ["Si", 0.3333, 0.6667, 0.3909], ["Si", 0.3333, 0.1667, 0.3909], ["Si", 0.5, 0.5, 0.3909], ["Si", 0.6667, 0.8333, 0.3909], ["Si", 0.5, 1.0, 0.3909], ["Si", 0.6667, 0.3333, 0.3909], ["Si", 0.8333, 0.6667, 0.3909], ["Si", 0.8333, 0.1667, 0.3909], ["C", 0.1667, 0.6667, 0.3767], ["C", 0.3333, 0.0, 0.3767], ["C", 0.1667, 0.1667, 0.3767], ["C", 0.3333, 0.5, 0.3767], ["C", 0.5, 0.8333, 0.3767], ["C", 0.5, 0.3333, 0.3767], ["C", 0.6667, 0.6667, 0.3767], ["C", 0.8333, 0.0, 0.3767], ["C", 0.6667, 0.1667, 0.3767], ["C", 0.8333, 0.5, 0.3767], ["C", 0.0, 0.8333, 0.3767], ["C", 0.0, 0.3333, 0.3767], ["H", 0.1667, 0.6667, 0.3526], ["H", 0.3333, 0.0, 0.3526], ["H", 0.1667, 0.1667, 0.3526], ["H", 0.3333, 0.5, 0.3526], ["H", 0.5, 0.8333, 0.3526], ["H", 0.5, 0.3333, 0.3526], ["H", 0.6667, 0.6667, 0.3526], ["H", 0.8333, 0.0, 0.3526], ["H", 0.6667, 0.1667, 0.3526], ["H", 0.8333, 0.5, 0.3526], ["H", 0.0, 0.8333, 0.3526], ["H", 0.0, 0.3333, 0.3526], ["Si", 0.9942, 0.499, 0.0011], ["Si", 0.1649, 0.8318, 0.9999], ["Si", 0.0004, 0.9965, 0.999], ["Si", 0.162, 0.3352, 0.0003], ["Si", 0.331, 0.666, 0.9994], ["Si", 0.3325, 0.167, 0.9993], ["Si", 0.4924, 0.4962, 0.0007], ["Si", 0.6701, 0.8352, 0.9996], ["Si", 0.5015, 0.9987, 0.9995], ["Si", 0.6658, 0.3357, 0.999], ["Si", 0.8321, 0.6665, 1.0], ["Si", 0.8348, 0.1666, 0.9998], ["C", 0.1654, 0.6661, 0.0139], ["C", 0.3338, 0.9998, 0.0131], ["C", 0.1654, 0.1671, 0.0129], ["C", 0.3295, 0.5001, 0.0145], ["C", 0.5003, 0.8321, 0.0134], ["C", 0.4985, 0.3321, 0.014], ["C", 0.664, 0.6651, 0.0133], ["C", 0.8359, 0.0007, 0.0138], ["C", 0.667, 0.1677, 0.0128], ["C", 0.8293, 0.5001, 0.0146], ["C", 0.9993, 0.8319, 0.0142], ["C", 0.997, 0.3331, 0.0147], ["Si", 0.1666, 0.6666, 0.0566], ["Si", 0.3335, 0.0, 0.0563], ["Si", 0.1663, 0.1667, 0.0562], ["Si", 0.3324, 0.5002, 0.0568], ["Si", 0.4999, 0.8328, 0.0564], ["Si", 0.4999, 0.3329, 0.0566], ["Si", 0.6662, 0.6662, 0.0564], ["Si", 0.8342, 0.0002, 0.0565], ["Si", 0.6668, 0.1672, 0.0562], ["Si", 0.8322, 0.4999, 0.0569], ["Si", 0.9997, 0.8329, 0.0567], ["Si", 0.9994, 0.333, 0.0569], ["C", 0.1667, 0.5, 0.0709], ["C", 0.3333, 0.8333, 0.0709], ["C", 0.1667, 1.0, 0.0709], ["C", 0.3333, 0.3333, 0.0709], ["C", 0.5, 0.6667, 0.0709], ["C", 0.5, 0.1667, 0.0709], ["C", 0.6667, 0.5, 0.0709], ["C", 0.8333, 0.8333, 0.0709], ["C", 0.6667, 1.0, 0.0709], ["C", 0.8333, 0.3333, 0.0709], ["C", 0.0, 0.6667, 0.0709], ["C", 0.0, 0.1667, 0.0709], ["Si", 0.1667, 0.5, 0.1136], ["Si", 0.3333, 0.8333, 0.1136], ["Si", 0.1667, 1.0, 0.1136], ["Si", 0.3333, 0.3333, 0.1136], ["Si", 0.5, 0.6667, 0.1136], ["Si", 0.5, 0.1667, 0.1136], ["Si", 0.6667, 0.5, 0.1136], ["Si", 0.8333, 0.8333, 0.1136], ["Si", 0.6667, 1.0, 0.1136], ["Si", 0.8333, 0.3333, 0.1136], ["Si", 0.0, 0.6667, 0.1136], ["Si", 0.0, 0.1667, 0.1136], ["C", 0.1667, 0.6667, 0.1278], ["C", 0.3333, 0.0, 0.1278], ["C", 0.1667, 0.1667, 0.1278], ["C", 0.3333, 0.5, 0.1278], ["C", 0.5, 0.8333, 0.1278], ["C", 0.5, 0.3333, 0.1278], ["C", 0.6667, 0.6667, 0.1278], ["C", 0.8333, 0.0, 0.1278], ["C", 0.6667, 0.1667, 0.1278], ["C", 0.8333, 0.5, 0.1278], ["C", 0.0, 0.8333, 0.1278], ["C", 0.0, 0.3333, 0.1278], ["Si", 0.1667, 0.6667, 0.1704], ["Si", 0.3333, 0.0, 0.1704], ["Si", 0.1667, 0.1667, 0.1704], ["Si", 0.3333, 0.5, 0.1704], ["Si", 0.5, 0.8333, 0.1704], ["Si", 0.5, 0.3333, 0.1704], ["Si", 0.6667, 0.6667, 0.1704], ["Si", 0.8333, 0.0, 0.1704], ["Si", 0.6667, 0.1667, 0.1704], ["Si", 0.8333, 0.5, 0.1704], ["Si", 0.0, 0.8333, 0.1704], ["Si", 0.0, 0.3333, 0.1704], ["C", 1.0, 0.5, 0.1844], ["C", 0.1667, 0.8333, 0.1844], ["C", 0.0, 0.0, 0.1844], ["C", 0.1667, 0.3333, 0.1844], ["C", 0.3333, 0.6667, 0.1844], ["C", 0.3333, 0.1667, 0.1844], ["C", 0.5, 0.5, 0.1844], ["C", 0.6667, 0.8333, 0.1844], ["C", 0.5, 1.0, 0.1844], ["C", 0.6667, 0.3333, 0.1844], ["C", 0.8333, 0.6667, 0.1844], ["C", 0.8333, 0.1667, 0.1844], ["Si", 1.0, 0.5, 0.2271], ["Si", 0.1667, 0.8333, 0.2271], ["Si", 0.0, 0.0, 0.2271], ["Si", 0.1667, 0.3333, 0.2271], ["Si", 0.3333, 0.6667, 0.2271], ["Si", 0.3333, 0.1667, 0.2271], ["Si", 0.5, 0.5, 0.2271], ["Si", 0.6667, 0.8333, 0.2271], ["Si", 0.5, 1.0, 0.2271], ["Si", 0.6667, 0.3333, 0.2271], ["Si", 0.8333, 0.6667, 0.2271], ["Si", 0.8333, 0.1667, 0.2271], ["C", 0.1667, 0.6667, 0.2414], ["C", 0.3333, 0.0, 0.2414], ["C", 0.1667, 0.1667, 0.2414], ["C", 0.3333, 0.5, 0.2414], ["C", 0.5, 0.8333, 0.2414], ["C", 0.5, 0.3333, 0.2414], ["C", 0.6667, 0.6667, 0.2414], ["C", 0.8333, 0.0, 0.2414], ["C", 0.6667, 0.1667, 0.2414], ["C", 0.8333, 0.5, 0.2414], ["C", 0.0, 0.8333, 0.2414], ["C", 0.0, 0.3333, 0.2414], ["H", 0.1667, 0.6667, 0.2655], ["H", 0.3333, 0.0, 0.2655], ["H", 0.1667, 0.1667, 0.2655], ["H", 0.3333, 0.5, 0.2655], ["H", 0.5, 0.8333, 0.2655], ["H", 0.5, 0.3333, 0.2655], ["H", 0.6667, 0.6667, 0.2655], ["H", 0.8333, 0.0, 0.2655], ["H", 0.6667, 0.1667, 0.2655], ["H", 0.8333, 0.5, 0.2655], ["H", 0.0, 0.8333, 0.2655], ["H", 0.0, 0.3333, 0.2655], ["O", 0.6379, 0.1772, 0.7847], ["In", 0.3602, 0.012, 0.9351], ["In", 0.2202, 0.7689, 0.8734], ["O", 0.5049, 0.9911, 0.6558], ["In", 0.2722, 0.2959, 0.9344], ["O", 0.8341, 0.67, 0.9624], ["O", 0.4701, 0.4802, 0.9641], ["In", 0.793, 0.2513, 0.8199], ["O", 0.6682, 0.8161, 0.6542], ["O", 0.7034, 0.3673, 0.7048], ["O", 0.3735, 0.9768, 0.7045], ["O", 0.2962, 0.3585, 0.7084], ["Hf", 0.4336, 0.9767, 0.8088], ["O", 0.1624, 0.8353, 0.9627], ["In", 0.1263, 0.5203, 0.9354], ["O", 0.1234, 0.0189, 0.7148], ["O", 0.0821, 0.5418, 0.8563], ["In", 0.0618, 0.3316, 0.8744], ["O", 0.4592, 0.3869, 0.7932], ["O", 0.3303, 0.6644, 0.6539], ["O", 0.6856, 0.8482, 0.9628], ["O", 0.8392, 0.1641, 0.9623], ["In", 0.3926, 0.7041, 0.7482], ["In", 0.884, 0.5081, 0.8732], ["O", 0.2472, 0.477, 0.9043], ["O", 0.9042, 0.8825, 0.9015], ["In", 0.5134, 0.1705, 0.6846], ["In", 0.7221, 0.7215, 0.7426], ["O", 0.6517, 0.3333, 0.6529], ["O", 0.683, 0.1232, 0.7147], ["O", 0.0932, 0.6839, 0.7869], ["In", 0.7288, 0.726, 0.876], ["O", 0.429, 0.906, 0.7642], ["O", 0.5278, 0.7345, 0.8621], ["O", 0.3161, 0.7795, 0.8278], ["O", 0.291, 0.0354, 0.7916], ["In", 0.0082, 0.8347, 0.6839], ["O", 0.539, 0.1747, 0.9085], ["O", 0.3962, 0.8554, 0.9029], ["O", 0.5957, 0.7774, 0.7687], ["O", 0.9878, 0.4881, 0.6582], ["Hf", 0.2892, 0.7798, 0.6878], ["O", 0.8016, 0.6004, 0.9029], ["O", 0.8553, 0.6796, 0.7131], ["O", 0.8451, 0.6768, 0.6537], ["O", 0.5694, 0.6524, 0.912], ["O", 0.482, 0.784, 0.7031], ["In", 0.6353, 0.5116, 0.936], ["Hf", 0.173, 0.5639, 0.8137], ["O", 0.0021, 0.2327, 0.7153], ["In", 0.6752, 0.3209, 0.7499], ["O", 0.0779, 0.6677, 0.9107], ["In", 0.2535, 0.2085, 0.8097], ["In", 0.6796, 0.9654, 0.6837], ["O", 0.1958, 0.3633, 0.6555], ["O", 0.9924, 0.3846, 0.7994], ["O", 0.4454, 0.3685, 0.9046], ["In", 0.395, 0.3721, 0.7485], ["In", 0.7316, 0.226, 0.9314], ["O", 0.8284, 0.1599, 0.657], ["In", 0.6617, 0.5401, 0.8118], ["Hf", 0.9725, 0.6451, 0.7495], ["O", 0.5077, 0.9932, 0.9621], ["In", 0.834, 0.9892, 0.8192], ["O", 0.8622, 0.0884, 0.777], ["In", 0.9989, 0.798, 0.8136], ["Hf", 0.5038, 0.2593, 0.8711], ["O", 0.6961, 0.0114, 0.9099], ["In", 0.1525, 0.1853, 0.6828], ["In", 0.6857, 0.5251, 0.6816], ["O", 0.447, 0.059, 0.8511], ["O", 0.327, 0.6674, 0.9617], ["In", 0.5715, 0.9566, 0.8704], ["O", 0.1667, 0.8222, 0.656], ["O", 0.546, 0.5606, 0.7168], ["O", 0.8953, 0.1716, 0.8489], ["O", 0.7894, 0.925, 0.7214], ["O", 0.0085, 0.0013, 0.6563], ["O", 0.5067, 0.5077, 0.6546], ["In", 0.8863, 0.3265, 0.6918], ["O", 0.976, 0.4954, 0.9651], ["O", 0.1347, 0.7656, 0.7208], ["In", 0.2877, 0.9992, 0.744], ["O", 0.3041, 0.2114, 0.8554], ["O", 0.9282, 0.4401, 0.7395], ["O", 0.7033, 0.3148, 0.8548], ["O", 0.0887, 0.8365, 0.8559], ["O", 0.0009, 0.9801, 0.9618], ["O", 0.0805, 0.1779, 0.9041], ["In", 0.5144, 0.798, 0.9345], ["In", 0.6653, 0.0014, 0.7537], ["O", 0.9467, 0.8313, 0.7674], ["O", 0.2563, 0.4514, 0.8408], ["O", 0.2383, 0.585, 0.7117], ["O", 0.9185, 0.3633, 0.9052], ["O", 0.7788, 0.7754, 0.8293], ["O", 0.6649, 0.3429, 0.9613], ["O", 0.453, 0.2199, 0.7356], ["O", 0.0482, 0.03, 0.8253], ["O", 0.33, 0.1653, 0.9619], ["O", 0.3341, 0.1703, 0.6575], ["Hf", 0.3792, 0.5446, 0.6856], ["O", 0.1722, 0.2291, 0.7672], ["In", 0.1066, 0.0313, 0.8731], ["In", 0.882, 0.0299, 0.9318], ["In", 0.0657, 0.3589, 0.7552], ["O", 0.1815, 0.965, 0.9105], ["O", 0.2625, 0.5299, 0.775], ["O", 0.5676, 0.4848, 0.8555], ["In", 0.987, 0.0426, 0.7459], ["Hf", 0.9997, 0.7866, 0.9305], ["O", 0.6357, 0.9981, 0.8246], ["Hf", 0.4138, 0.5259, 0.874], ["O", 0.7432, 0.539, 0.7664], ["O", 0.1517, 0.3436, 0.9632], ["O", 0.8578, 0.5765, 0.8289]]}, "definitions": "The barrier for holes is the channel's valence edge less the insulator's, and that for electrons is the insulator's conduction edge less the channel's. By our own rule, the glass's valence edge passes over one filled level for every 20 anions, which in oxides usually puts it 0.2 to 0.7 eV under the highest, and with nitrogen can put it further. Its conduction edge passes over up to as many empty levels that are spread over fewer than ten atoms.", "run_times": ["r²SCAN and HSE06 on the channel's crystal (8 atoms): 8 s on 16 vCPUs (Intel Xeon).", "melt, quench and vibrations of the glass with PET-MAD, 6 runs (117 atoms): 931 to 2,139 s each on 4 vCPUs (AMD EPYC, Intel Xeon).", "r²SCAN relaxation of the glass in the DFT code, 6 runs (117 atoms): 132 to 347 s each on 16 vCPUs (AMD EPYC, Intel Xeon).", "levels of the glass in the DFT code, once with HSE06 and twice with dielectric-dependent PBE0, 6 runs (117 atoms): 385 to 1,039 s each on 16 vCPUs (AMD EPYC, Intel Xeon).", "melt and quench of the insulator on the channel with PET-MAD, 10 runs (284 atoms): 746 to 1,629 s each on 16 vCPUs (AMD EPYC, Intel Xeon).", "r²SCAN relaxation of the stack in the DFT code, 10 runs (380 atoms): 308 to 1,079 s each on 16 vCPUs (AMD EPYC, Intel Xeon)."]}